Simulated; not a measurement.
{"formula": "CaLaCuSe3", "space_group": "Pnma", "property": "spin–orbit splittings at the band edges", "method": {"name": "r²SCAN with spin–orbit coupling", "program": "dft", "known_error": "In our tests on 11 semiconductors with no atom heavier than tellurium, r²SCAN's split-off energies were typically 5% under the measured ones (in Carrier and Wei, arXiv:cond-mat/0403409), while its gaps are usually too narrow, and its spin splittings have had only one test against measurement (Sakano et al., arXiv:1205.3005)."}, "notes": ["The bands, and so the gap, were made self-consistent with spin–orbit coupling, with no atom moved.", "The crystal has an inversion, which with time reversal keeps every level twofold, so no band's spins are split.", "Coordinates of k are in the reciprocal axes of the conventional cell.", "The remaining notes are on the crystal's structure and ground state.", "r²SCAN+rVV10 puts Cu's and Ag's filled d levels too high, so such a compound's gap is typically 0.6 to 1.1 eV too narrow, and can close."], "caution": "Some of these results are doubtful; see the notes after them.", "structure": {"cell": {"a": 11.527, "b": 4.146, "c": 11.892}, "sites": [["Ca", "4c", 0.1833, 0.25, -0.0045], ["La", "4c", 0.516, 0.25, 0.1855], ["Cu", "4c", 0.2571, 0.25, 0.7145], ["Se", "4c", 0.1185, 0.25, 0.5585], ["Se", "4c", 0.283, 0.25, 0.3146], ["Se", "4c", 0.4476, 0.25, 0.6303]], "relaxed_in": "r²SCAN+rVV10", "starting_structure": "a calculated one from the Open Quantum Materials Database"}, "values": {"r²SCAN_gap_without_the_coupling_eV": 1.2, "r²SCAN_gap_with_the_coupling_eV": 1.17, "valence_top_at": "Γ", "conduction_bottom_at": "near k = (0, 0, 0.17)", "valence_spin_splitting_meV": 0, "valence_spin_splitting_coefficient_α_eV_Å": 0, "conduction_spin_splitting_meV": 0, "conduction_spin_splitting_coefficient_α_eV_Å": 0}, "ground_state": {"method": "r²SCAN+rVV10", "program": "dft", "energy_above_hull_meV_per_atom": 29, "magnetic_order": "none"}, "notes_on_the_results": {"notes": ["Without the coupling, the valence edge at Γ has three levels within 298 meV. With it, the second pair of levels there lies 241 meV lower than the first, and the third 370 meV lower. The closest fit to one threefold level has a split-off energy of 159 meV. That doesn't count as a value, since without the coupling another level lies only 51 meV beyond them, and may be among those pairs.", "Without the coupling, the conduction edge isn't a threefold level that lies clear of the other bands, so it gets no split-off energy.", "The remaining notes are on the crystal's structure and ground state.", "The crystal's relaxation moved far from the starting structure."]}, "run_times": {"this_property": ["r²SCAN single point (24 atoms, 20 k-points): 40 s on 4 vCPUs (Intel Xeon).", "r²SCAN single point (24 atoms, 84 k-points): 19 s on 16 vCPUs (Intel Xeon).", "r²SCAN single point with band energies (24 atoms, 20 k-points, bands at 54 k-points): 56 s on 16 vCPUs (Intel Xeon).", "r²SCAN single point with band energies (24 atoms, 20 k-points, bands at 4 k-points): 26 s on 4 vCPUs (Intel Xeon).", "r²SCAN+SOC single point with band energies (24 atoms, 20 k-points, with a search for the band edges over many further k-points): 81 s on 16 vCPUs (Intel Xeon).", "Together these used 46 vCPU-minutes."]}}